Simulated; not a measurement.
{"formula": "Tl2Mg3Br8", "space_group": "C2/m", "property": "electric field gradients and quadrupole couplings", "method": {"name": "r²SCAN+rVV10", "program": "dft", "known_error": "In our tests on 74 crystals, 83 quadrupole couplings of various elements lay typically 10% from the measured ones, and within 25% four times in five, though small ones can be far off."}, "notes": ["The gradients are for atoms at rest. Vzz is the tensor's principal value of largest size. A coupling is the size of eQVzz/h, for the isotope's tabulated quadrupole moment Q (Stone, IAEA, INDC(NDS)-0833, 2021). A site's number counts its element's sites in the structure's order.", "Spin–orbit coupling is left out, which can move the gradients at and beside Tl. In our tests it moved some heavy elements' by next to nothing, and Bi's in Bi₂Se₃ by over half.", "We haven't compared a gradient at Tl with measurement, so the known error doesn't cover it.", "The remaining notes are on the crystal's structure and ground state.", "Without spin–orbit coupling, the gap in r²SCAN+rVV10 of a halide of Tl or Pb is typically about 10% too narrow.", "With spin–orbit coupling a gap in r²SCAN+rVV10 is usually too narrow, so it needn't be nearer the real one than the gap without."], "structure": {"cell": {"a": 15.871, "b": 7.833, "c": 6.838, "beta": 106.87}, "sites": [["Tl", "4i", 0.2613, 0, 0.8351], ["Mg", "2a", 0, 0, 0], ["Mg", "4h", 0, 0.2597, 0.5], ["Br", "4i", 0.098, 0, 0.397], ["Br", "4i", 0.3932, 0, 0.5551], ["Br", "8j", 0.0952, 0.2382, 0.8909]], "relaxed_in": "r²SCAN+rVV10", "starting_structure": "a calculated one from the Alexandria database"}, "values": {"sites": {"Tl": {"Vzz_1e21_V_per_m2": -9.47, "asymmetry": 0.01}, "Mg1": {"Vzz_1e21_V_per_m2": 0.68, "asymmetry": 0.12, "isotope": "25Mg", "quadrupole_coupling_size_MHz": 3.28, "highest_NQR_line_MHz": 0.983}, "Mg2": {"Vzz_1e21_V_per_m2": -0.2, "asymmetry": 0.7, "isotope": "25Mg", "quadrupole_coupling_size_MHz": 0.973, "highest_NQR_line_MHz": 0.27}, "Br1": {"Vzz_1e21_V_per_m2": -2.68, "asymmetry": 0.77, "Vzz_axis": "along a", "isotope": "79Br", "quadrupole_coupling_size_MHz": 20.0, "highest_NQR_line_MHz": 10.9}, "Br2": {"Vzz_1e21_V_per_m2": -15.2, "asymmetry": 0.05, "Vzz_axis": "at 88° to its shortest bond (to Mg)", "isotope": "79Br", "quadrupole_coupling_size_MHz": 113, "highest_NQR_line_MHz": 56.7}, "Br3": {"Vzz_1e21_V_per_m2": -11.7, "asymmetry": 0.2, "Vzz_axis": "at 86° to its shortest bond (to Mg)", "isotope": "79Br", "quadrupole_coupling_size_MHz": 87.3, "highest_NQR_line_MHz": 43.9}}}, "ground_state": {"method": "r²SCAN+rVV10", "program": "dft", "energy_above_hull_meV_per_atom": 49, "magnetic_order": "none"}, "notes_on_the_results": {"notes": ["By Löwdin's projections, Br1's p orbital along the axis of Vzz holds 1.90 electrons, and the two across it 1.88 each on average; Br2's p orbital along the axis of Vzz holds 1.95 electrons, and the two across it 1.85 each on average; Br3's p orbital along the axis of Vzz holds 1.90 electrons, and the two across it 1.85 each on average. These counts move charge from anions to cations, so they compare only between sites with like neighbours, and to about 0.03 electron. In our tests an imbalance of under 0.2 electron followed the gradient poorly."]}, "run_times": {"this_property": ["r²SCAN+rVV10 single point with electric field gradients (13 atoms, 120 k-points): 14 s on 16 vCPUs (Intel Xeon).", "r²SCAN+rVV10 single point (13 atoms, 120 k-points): 17 s on 16 vCPUs (Intel Xeon).", "Together these used 8.3 vCPU-minutes."]}}